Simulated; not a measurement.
{"series": "On oxides, a metal atom takes 2 CH₃COO", "what_changes": "the surface", "about": "These values are gathered from the members' own records, and the series may have further members that aren't given here. A pair of members is compared in the methods that have both. The methods disagree on it if two put it in opposite orders, each by more than any stated margin, and it's otherwise too close to tell if one is within that margin. Signs are counted likewise. A percentage is null where the mean size is within the margin. Agreement between methods doesn't show that they're right.", "quantities": [{"quantity": "the energy to take up the last ligand from its acid, in eV", "methods_and_checks": ["A model of a step in thermal atomic layer etching. Materials and reagents are varied systematically, so this pair needn't be a known or workable etch. Each value is the energy of its equation's right side less the left, so a large positive one is a very unfavourable step. What isn't in square brackets is a gas. Each gas is the one written molecule, though some would condense or form dimers, as those of Al and Ga do strongly. Plane-wave PAW DFT, with no zero-point terms. Learned potentials proposed the structures, r²SCAN+rVV10 converged them, and any other method is a single point on those. RPBE has no dispersion term, so can put a state that dispersion binds, as it does a large adsorbed molecule, far too high. This sort missed our check against whether acetylacetone etches oxide powders continuously, a little or not at all, which tests only an order. Over 9 cases, the energy of an atom's whole removal from one flat face in r²SCAN+rVV10 put 7 of 20 like pairs (35%) in the measured order, where the mark was 75% and chance gives 50%. So these energies alone don't tell which oxides an acid etches. No other acid was tested. Split afterwards, 4 of 6 pairs of one valence were right, but only 3 of the other 14. The likely reason is that these energies lack the entropy of the gas that is used up, and so favour a metal that takes more ligands. With two or more ligands on the atom, one search alone can miss a far lower form. "], "members": [{"member": "amorphous SiO₂ with 1.4 free OH per nm²", "note": "[Si with 1 CH₃COO, 1 H] + CH₃COOH → [Si with 2 CH₃COO, 2 H]. With 2 CH₃COO, 1 of the surface's own O has changed site. That state's energy includes this, on which the methods can differ much. The reacting Si is in a strained three-membered ring, so it's probably more reactive than most of a silica surface. The whole face can rebuild to a lower form. Its own record lists a doubt.", "r²SCAN+rVV10": -1.24, "HSE06-D3(BJ)": -1.11, "rev-vdW-DF2": -1.04, "RPBE": 0.0, "ωB97M-V": -1.23}, {"member": "bare CoO(100)", "note": "[Co with 1 CH₃COO, 1 H] + CH₃COOH → [Co with 2 CH₃COO, 2 H]. With 2 CH₃COO, a form with a ligand on a neighbouring atom may lie lower. HSE06-D3(BJ) and rev-vdW-DF2 are less sure here. Its own record lists a doubt.", "r²SCAN+rVV10": -1.49, "HSE06-D3(BJ)": -0.99, "rev-vdW-DF2": -1.76, "RPBE": -0.62}, {"member": "bare Cr₂O₃(01-12)", "note": "[Cr with 1 CH₃COO, 1 H] + CH₃COOH → [Cr with 2 CH₃COO, 2 H]. With 2 CH₃COO, 1 of the surface's own O has changed site. That state's energy includes this, on which the methods can differ much. By a learned potential, the surface with 2 CH₃COO on its Cr atom and 2 H on its O atoms is metastable by about 0.7 eV.", "r²SCAN+rVV10": -2.25, "HSE06-D3(BJ)": -2.11, "rev-vdW-DF2": -1.87, "RPBE": -0.87, "ωB97M-V": -2.31}, {"member": "bare MgO(100)", "note": "[Mg with 1 CH₃COO, 1 H] + CH₃COOH → [Mg with 2 CH₃COO, 2 H]. By a learned potential, the surface with 2 CH₃COO on its Mg atom and 2 H on its O atoms is metastable by about 0.9 eV.", "r²SCAN+rVV10": -0.97, "HSE06-D3(BJ)": -0.91, "rev-vdW-DF2": -0.76, "RPBE": -0.08, "ωB97M-V": -0.91}, {"member": "bare NiO(100)", "note": "[Ni with 1 CH₃COO, 1 H] + CH₃COOH → [Ni with 2 CH₃COO, 2 H]. With 2 CH₃COO, a form with a ligand on a neighbouring atom may lie lower. HSE06-D3(BJ) is less sure here. Its own record lists a doubt.", "r²SCAN+rVV10": -0.97, "HSE06-D3(BJ)": -0.83, "rev-vdW-DF2": -0.72, "RPBE": 0.21, "ωB97M-V": -0.8}, {"member": "bare amorphous Al₂O₃", "note": "[Al with 1 CH₃COO, 1 H] + CH₃COOH → [Al with 2 CH₃COO, 2 H]. With 2 CH₃COO, 1 proton lies under the surface, and no way there was calculated. So that state's energy isn't that of binding on top. With 2 CH₃COO, 1 of the surface's own O has changed site. That state's energy includes this, on which the methods can differ much. Its own record lists a doubt.", "r²SCAN+rVV10": -3.22, "HSE06-D3(BJ)": -3.07, "rev-vdW-DF2": -3.07, "RPBE": -2.35, "ωB97M-V": -3.24}, {"member": "bare amorphous HfO₂", "note": "[Hf with 1 CH₃COO, 1 H] + CH₃COOH → [Hf with 2 CH₃COO, 2 H]. By a learned potential, the surface with 2 CH₃COO on its Hf atom and 2 H on its O atoms is metastable by about 0.2 eV. Its own record lists a doubt.", "r²SCAN+rVV10": -1.95, "HSE06-D3(BJ)": -1.87, "rev-vdW-DF2": -1.58, "RPBE": -0.58, "ωB97M-V": -1.95}, {"member": "bare anatase TiO₂(101)", "note": "[Ti with 1 CH₃COO, 1 H] + CH₃COOH → [Ti with 2 CH₃COO, 2 H]. With 2 CH₃COO, 1 of the surface's own O has changed site. That state's energy includes this, on which the methods can differ much.", "r²SCAN+rVV10": -1.48, "HSE06-D3(BJ)": -1.35, "rev-vdW-DF2": -1.25, "RPBE": -0.24, "ωB97M-V": -1.43}, {"member": "bare bixbyite In₂O₃(111)", "note": "[In with 1 CH₃COO, 1 H] + CH₃COOH → [In with 2 CH₃COO, 2 H]. With 2 CH₃COO, 1 of the surface's own O has changed site. That state's energy includes this, on which the methods can differ much. By a learned potential, the surface with 2 CH₃COO on its In atom and 2 H on its O atoms is metastable by about 0.6 eV.", "r²SCAN+rVV10": -1.82, "HSE06-D3(BJ)": -1.62, "rev-vdW-DF2": -1.43, "RPBE": -0.4, "ωB97M-V": -1.9}, {"member": "bare bixbyite Sc₂O₃(111)", "note": "[Sc with 1 CH₃COO, 1 H] + CH₃COOH → [Sc with 2 CH₃COO, 2 H]. With 2 CH₃COO, 1 of the surface's own O has changed site. That state's energy includes this, on which the methods can differ much. By a learned potential, the surface with 1 CH₃COO on its Sc atom and 1 H on its O atoms is metastable by about 0.6 eV.", "r²SCAN+rVV10": -2.18, "HSE06-D3(BJ)": -2.14, "rev-vdW-DF2": -1.92, "RPBE": -1.14, "ωB97M-V": -2.26}, {"member": "bare bixbyite Y₂O₃(111)", "note": "No reliable value was found."}, {"member": "bare hexagonal La₂O₃(0001)", "note": "[La with 1 CH₃COO, 1 H] + CH₃COOH → [La with 2 CH₃COO, 2 H].", "r²SCAN+rVV10": -2.2, "HSE06-D3(BJ)": -2.16, "rev-vdW-DF2": -1.86, "RPBE": -0.83, "ωB97M-V": -2.3}, {"member": "bare monoclinic HfO₂(-111)", "note": "[Hf with 1 CH₃COO, 1 H] + CH₃COOH → [Hf with 2 CH₃COO, 2 H]. With 2 CH₃COO, 1 of the surface's own O has changed site. That state's energy includes this, on which the methods can differ much. By a learned potential, the surface with 2 CH₃COO on its Hf atom and 2 H on its O atoms is metastable by about 1.0 eV.", "r²SCAN+rVV10": -2.19, "HSE06-D3(BJ)": -2.11, "rev-vdW-DF2": -1.85, "RPBE": -0.7, "ωB97M-V": -2.23}, {"member": "bare monoclinic ZrO₂(-111)", "note": "[Zr with 1 CH₃COO, 1 H] + CH₃COOH → [Zr with 2 CH₃COO, 2 H]. With 2 CH₃COO, 1 of the surface's own O has changed site. That state's energy includes this, on which the methods can differ much. By a learned potential, the surface with 2 CH₃COO on its Zr atom and 2 H on its O atoms is metastable by about 0.6 eV.", "r²SCAN+rVV10": -2.08, "HSE06-D3(BJ)": -1.94, "rev-vdW-DF2": -1.74, "RPBE": -0.49, "ωB97M-V": -2.2}, {"member": "bare rutile SnO₂(110)", "note": "[Sn with 1 CH₃COO, 1 H] + CH₃COOH → [Sn with 2 CH₃COO, 2 H]. By a learned potential, the surface with 2 CH₃COO on its Sn atom and 2 H on its O atoms is metastable by about 0.5 eV. Its own record lists a doubt.", "r²SCAN+rVV10": -1.94, "HSE06-D3(BJ)": -1.77, "rev-vdW-DF2": -1.58, "RPBE": -0.44, "ωB97M-V": -1.98}, {"member": "bare rutile TiO₂(110)", "note": "[Ti with 1 CH₃COO, 1 H] + CH₃COOH → [Ti with 2 CH₃COO, 2 H]. By a learned potential, the surface with 2 CH₃COO on its Ti atom and 2 H on its O atoms is metastable by about 1.2 eV. Its own record lists a doubt.", "r²SCAN+rVV10": -0.93, "HSE06-D3(BJ)": -0.77, "rev-vdW-DF2": -0.71, "ωB97M-V": -0.9}, {"member": "bare wurtzite ZnO(10-10)", "note": "[Zn with 1 CH₃COO, 1 H] + CH₃COOH → [Zn with 2 CH₃COO, 2 H]. With 2 CH₃COO, 1 of the surface's own O has changed site. That state's energy includes this, on which the methods can differ much. By a learned potential, the surface with 2 CH₃COO on its Zn atom and 2 H on its O atoms is metastable by about 0.5 eV.", "r²SCAN+rVV10": -1.96, "HSE06-D3(BJ)": -1.84, "rev-vdW-DF2": -1.7, "RPBE": -0.77, "ωB97M-V": -2.06}, {"member": "bare α-Al₂O₃(0001)", "note": "[Al with 1 CH₃COO, 1 H] + CH₃COOH → [Al with 2 CH₃COO, 2 H]. With 2 CH₃COO, 1 of the surface's own O has changed site. That state's energy includes this, on which the methods can differ much. With 2 CH₃COO, the Al atom has moved 2.8 Å from its site.", "r²SCAN+rVV10": -3.52, "HSE06-D3(BJ)": -3.45, "rev-vdW-DF2": -3.18, "RPBE": -2.1, "ωB97M-V": -3.52}, {"member": "bare β-Ga₂O₃(010)", "note": "[Ga with 1 CH₃COO, 1 H] + CH₃COOH → [Ga with 2 CH₃COO, 2 H]. With 2 CH₃COO, 1 of the surface's own O has changed site. That state's energy includes this, on which the methods can differ much. By a learned potential, the surface with 2 CH₃COO on its Ga atom and 2 H on its O atoms is metastable by about 0.3 eV. The whole face can rebuild to a lower form.", "r²SCAN+rVV10": -3.19, "HSE06-D3(BJ)": -3.07, "rev-vdW-DF2": -2.7, "RPBE": -1.65, "ωB97M-V": -3.23}]}, {"quantity": "the energy for the atom to leave with its ligands, in eV", "methods_and_checks": ["A model of a step in thermal atomic layer etching. Materials and reagents are varied systematically, so this pair needn't be a known or workable etch. Each value is the energy of its equation's right side less the left, so a large positive one is a very unfavourable step. What isn't in square brackets is a gas. Each gas is the one written molecule, though some would condense or form dimers, as those of Al and Ga do strongly. Plane-wave PAW DFT, with no zero-point terms. Learned potentials proposed the structures, r²SCAN+rVV10 converged them, and any other method is a single point on those. RPBE has no dispersion term, so can put a state that dispersion binds, as it does a large adsorbed molecule, far too high. This sort missed our check against whether acetylacetone etches oxide powders continuously, a little or not at all, which tests only an order. Over 9 cases, the energy of an atom's whole removal from one flat face in r²SCAN+rVV10 put 7 of 20 like pairs (35%) in the measured order, where the mark was 75% and chance gives 50%. So these energies alone don't tell which oxides an acid etches. No other acid was tested. Split afterwards, 4 of 6 pairs of one valence were right, but only 3 of the other 14. The likely reason is that these energies lack the entropy of the gas that is used up, and so favour a metal that takes more ligands. With two or more ligands on the atom, one search alone can miss a far lower form. "], "members": [{"member": "bare CoO(100)", "note": "[Co with 2 CH₃COO, 2 H] → [vacancy, 2 H] + Co(CH₃COO)₂. With 2 CH₃COO, a form with a ligand on a neighbouring atom may lie lower. In r²SCAN+rVV10 another spin of Co(CH₃COO)₂ lies within 0.3 eV, which the other methods didn't calculate and may prefer. HSE06-D3(BJ) and rev-vdW-DF2 are less sure here. Its own record lists a doubt.", "r²SCAN+rVV10": 3.41, "HSE06-D3(BJ)": 3.05, "rev-vdW-DF2": 3.01, "RPBE": 1.04}, {"member": "bare MgO(100)", "note": "[Mg with 2 CH₃COO, 2 H] → [vacancy, 2 H] + Mg(CH₃COO)₂. By a learned potential, the surface with 2 CH₃COO on its Mg atom and 2 H on its O atoms is metastable by about 0.9 eV.", "r²SCAN+rVV10": 3.14, "HSE06-D3(BJ)": 3.43, "rev-vdW-DF2": 2.66, "RPBE": 1.29, "ωB97M-V": 3.09}, {"member": "bare NiO(100)", "note": "[Ni with 2 CH₃COO, 2 H] → [vacancy, 2 H] + Ni(CH₃COO)₂. With 2 CH₃COO, a form with a ligand on a neighbouring atom may lie lower. In r²SCAN+rVV10 another spin of Ni(CH₃COO)₂ lies within 0.3 eV, which the other methods didn't calculate and may prefer. The Ni ion's spin changes, on which methods differ much. HSE06-D3(BJ) is less sure here. Its own record lists a doubt.", "r²SCAN+rVV10": 3.27, "HSE06-D3(BJ)": 3.28, "rev-vdW-DF2": 2.09, "RPBE": 0.56, "ωB97M-V": 3.26}, {"member": "bare wurtzite ZnO(10-10)", "note": "[Zn with 2 CH₃COO, 2 H] → [vacancy, 2 H] + Zn(CH₃COO)₂. With 2 CH₃COO, 1 of the surface's own O has changed site. That state's energy includes this, on which the methods can differ much. By a learned potential, the surface with 2 CH₃COO on its Zn atom and 2 H on its O atoms is metastable by about 0.5 eV.", "r²SCAN+rVV10": 3.98, "HSE06-D3(BJ)": 3.9, "rev-vdW-DF2": 3.38, "RPBE": 1.68, "ωB97M-V": 4.05}], "agreement": {"margin": 0.03, "all methods but RPBE": {"on_each_member's_sign": {"agree": 4, "disagree": 0}, "on_each_pair's_order": {"agree": 3, "disagree": 3}}, "all methods": {"on_each_member's_sign": {"agree": 4, "disagree": 0}, "on_each_pair's_order": {"agree": 3, "disagree": 3}}, "HSE06-D3(BJ) against r²SCAN+rVV10": {"on_each_member's_sign": {"agree": 4, "disagree": 0}, "on_each_pair's_order": {"agree": 3, "disagree": 3}, "mean_difference": -0.035, "mean_absolute_difference_as_percent_of_the_mean_size": 5.4, "mean_absolute_difference_in_changes_between_members_as_percent_of_their_mean_size": 76.7}, "rev-vdW-DF2 against r²SCAN+rVV10": {"on_each_member's_sign": {"agree": 4, "disagree": 0}, "on_each_pair's_order": {"agree": 5, "disagree": 1}, "mean_difference": -0.665, "mean_absolute_difference_as_percent_of_the_mean_size": 19.3, "mean_absolute_difference_in_changes_between_members_as_percent_of_their_mean_size": 92.5}, "ωB97M-V against r²SCAN+rVV10": {"on_each_member's_sign": {"agree": 3, "disagree": 0}, "on_each_pair's_order": {"agree": 3, "disagree": 0}, "mean_difference": 0.00333, "mean_absolute_difference_as_percent_of_the_mean_size": 1.3, "mean_absolute_difference_in_changes_between_members_as_percent_of_their_mean_size": 14.3}, "RPBE against r²SCAN+rVV10": {"on_each_member's_sign": {"agree": 4, "disagree": 0}, "on_each_pair's_order": {"agree": 4, "disagree": 2}, "mean_difference": -2.31, "mean_absolute_difference_as_percent_of_the_mean_size": 66.9, "mean_absolute_difference_in_changes_between_members_as_percent_of_their_mean_size": 99.6}}}, {"quantity": "the energy of the whole removal from this site, in eV", "methods_and_checks": ["A model of a step in thermal atomic layer etching. Materials and reagents are varied systematically, so this pair needn't be a known or workable etch. Each value is the energy of its equation's right side less the left, so a large positive one is a very unfavourable step. What isn't in square brackets is a gas. Each gas is the one written molecule, though some would condense or form dimers, as those of Al and Ga do strongly. Plane-wave PAW DFT, with no zero-point terms. Learned potentials proposed the structures, r²SCAN+rVV10 converged them, and any other method is a single point on those. RPBE has no dispersion term, so can put a state that dispersion binds, as it does a large adsorbed molecule, far too high. This sort missed our check against whether acetylacetone etches oxide powders continuously, a little or not at all, which tests only an order. Over 9 cases, the energy of an atom's whole removal from one flat face in r²SCAN+rVV10 put 7 of 20 like pairs (35%) in the measured order, where the mark was 75% and chance gives 50%. So these energies alone don't tell which oxides an acid etches. No other acid was tested. Split afterwards, 4 of 6 pairs of one valence were right, but only 3 of the other 14. The likely reason is that these energies lack the entropy of the gas that is used up, and so favour a metal that takes more ligands. With two or more ligands on the atom, one search alone can miss a far lower form. "], "members": [{"member": "bare CoO(100)", "note": "[surface] + 2 CH₃COOH → [vacancy, 2 H] + Co(CH₃COO)₂. In r²SCAN+rVV10 another spin of Co(CH₃COO)₂ lies within 0.3 eV, which the other methods didn't calculate and may prefer. HSE06-D3(BJ) and rev-vdW-DF2 are less sure here. Its own record lists a doubt.", "r²SCAN+rVV10": 0.35, "HSE06-D3(BJ)": 0.6, "rev-vdW-DF2": -0.13, "RPBE": -0.06}, {"member": "bare MgO(100)", "note": "[surface] + 2 CH₃COOH → [vacancy, 2 H] + Mg(CH₃COO)₂.", "r²SCAN+rVV10": 0.55, "HSE06-D3(BJ)": 0.86, "rev-vdW-DF2": 0.55, "RPBE": 0.5, "ωB97M-V": 0.61}, {"member": "bare NiO(100)", "note": "[surface] + 2 CH₃COOH → [vacancy, 2 H] + Ni(CH₃COO)₂. In r²SCAN+rVV10 another spin of Ni(CH₃COO)₂ lies within 0.3 eV, which the other methods didn't calculate and may prefer. The Ni ion's spin changes, on which methods differ much. HSE06-D3(BJ) is less sure here. Its own record lists a doubt.", "r²SCAN+rVV10": 0.85, "HSE06-D3(BJ)": 1.13, "rev-vdW-DF2": 0.12, "RPBE": 0.29, "ωB97M-V": 1.11}, {"member": "bare wurtzite ZnO(10-10)", "note": "[surface] + 2 CH₃COOH → [vacancy, 2 H] + Zn(CH₃COO)₂.", "r²SCAN+rVV10": -0.36, "HSE06-D3(BJ)": -0.27, "rev-vdW-DF2": -0.4, "RPBE": -0.58, "ωB97M-V": -0.43}], "agreement": {"margin": 0.03, "all methods but RPBE": {"on_each_member's_sign": {"agree": 3, "disagree": 1}, "on_each_pair's_order": {"agree": 5, "disagree": 1}}, "all methods": {"on_each_member's_sign": {"agree": 3, "disagree": 1}, "on_each_pair's_order": {"agree": 5, "disagree": 1}}, "HSE06-D3(BJ) against r²SCAN+rVV10": {"on_each_member's_sign": {"agree": 4, "disagree": 0}, "on_each_pair's_order": {"agree": 6, "disagree": 0}, "mean_difference": 0.232, "mean_absolute_difference_as_percent_of_the_mean_size": 44.1, "mean_absolute_difference_in_changes_between_members_as_percent_of_their_mean_size": 18.0}, "rev-vdW-DF2 against r²SCAN+rVV10": {"on_each_member's_sign": {"agree": 3, "disagree": 1}, "on_each_pair's_order": {"agree": 5, "disagree": 1}, "mean_difference": -0.312, "mean_absolute_difference_as_percent_of_the_mean_size": 59.2, "mean_absolute_difference_in_changes_between_members_as_percent_of_their_mean_size": 68.7}, "ωB97M-V against r²SCAN+rVV10": {"on_each_member's_sign": {"agree": 3, "disagree": 0}, "on_each_pair's_order": {"agree": 3, "disagree": 0}, "mean_difference": 0.0833, "mean_absolute_difference_as_percent_of_the_mean_size": 22.2, "mean_absolute_difference_in_changes_between_members_as_percent_of_their_mean_size": 27.3}, "RPBE against r²SCAN+rVV10": {"on_each_member's_sign": {"agree": 3, "disagree": 1}, "on_each_pair's_order": {"agree": 5, "disagree": 1}, "mean_difference": -0.31, "mean_absolute_difference_as_percent_of_the_mean_size": 58.8, "mean_absolute_difference_in_changes_between_members_as_percent_of_their_mean_size": 44.9}}}, {"quantity": "the energy of the whole removal from the bulk crystal, in eV", "methods_and_checks": ["A model of a step in thermal atomic layer etching. Materials and reagents are varied systematically, so this pair needn't be a known or workable etch. Each value is the energy of its equation's right side less the left, so a large positive one is a very unfavourable step. What isn't in square brackets is a gas. Each gas is the one written molecule, though some would condense or form dimers, as those of Al and Ga do strongly. Plane-wave PAW DFT, with no zero-point terms. Learned potentials proposed the structures, r²SCAN+rVV10 converged them, and any other method is a single point on those. RPBE has no dispersion term, so can put a state that dispersion binds, as it does a large adsorbed molecule, far too high. This sort missed our check against whether acetylacetone etches oxide powders continuously, a little or not at all, which tests only an order. Over 9 cases, the energy of an atom's whole removal from one flat face in r²SCAN+rVV10 put 7 of 20 like pairs (35%) in the measured order, where the mark was 75% and chance gives 50%. So these energies alone don't tell which oxides an acid etches. No other acid was tested. Split afterwards, 4 of 6 pairs of one valence were right, but only 3 of the other 14. The likely reason is that these energies lack the entropy of the gas that is used up, and so favour a metal that takes more ligands. With two or more ligands on the atom, one search alone can miss a far lower form. "], "members": [{"member": "bare CoO(100)", "note": "[Co's share of the crystal] + 2 CH₃COOH → Co(CH₃COO)₂ + H₂O. In r²SCAN+rVV10 another spin of Co(CH₃COO)₂ lies within 0.3 eV, which the other methods didn't calculate and may prefer. It doesn't depend on the face. Its own record lists a doubt.", "r²SCAN+rVV10": 1.01, "HSE06-D3(BJ)": 0.89, "rev-vdW-DF2": 0.87, "RPBE": 0.13}, {"member": "bare MgO(100)", "note": "[Mg's share of the crystal] + 2 CH₃COOH → Mg(CH₃COO)₂ + H₂O. It doesn't depend on the face.", "r²SCAN+rVV10": 1.0, "HSE06-D3(BJ)": 1.22, "rev-vdW-DF2": 0.81, "RPBE": 0.29, "ωB97M-V": 1.0}, {"member": "bare NiO(100)", "note": "[Ni's share of the crystal] + 2 CH₃COOH → Ni(CH₃COO)₂ + H₂O. In r²SCAN+rVV10 another spin of Ni(CH₃COO)₂ lies within 0.3 eV, which the other methods didn't calculate and may prefer. The Ni ion's spin changes, on which methods differ much. It doesn't depend on the face. Its own record lists a doubt.", "r²SCAN+rVV10": 1.27, "HSE06-D3(BJ)": 1.34, "rev-vdW-DF2": 0.45, "RPBE": -0.01, "ωB97M-V": 1.36}, {"member": "bare wurtzite ZnO(10-10)", "note": "[Zn's share of the crystal] + 2 CH₃COOH → Zn(CH₃COO)₂ + H₂O. It doesn't depend on the face.", "r²SCAN+rVV10": 0.89, "HSE06-D3(BJ)": 0.89, "rev-vdW-DF2": 0.7, "RPBE": 0.18, "ωB97M-V": 0.83}], "agreement": {"margin": 0.03, "all methods but RPBE": {"on_each_member's_sign": {"agree": 4, "disagree": 0}, "on_each_pair's_order": {"agree": 1, "disagree": 4, "too_close_to_tell": 1}}, "all methods": {"on_each_member's_sign": {"agree": 3, "disagree": 0, "too_close_to_tell": 1}, "on_each_pair's_order": {"agree": 1, "disagree": 5}}, "HSE06-D3(BJ) against r²SCAN+rVV10": {"on_each_member's_sign": {"agree": 4, "disagree": 0}, "on_each_pair's_order": {"agree": 4, "disagree": 0, "too_close_to_tell": 2}, "mean_difference": 0.0425, "mean_absolute_difference_as_percent_of_the_mean_size": 9.8, "mean_absolute_difference_in_changes_between_members_as_percent_of_their_mean_size": 94.8}, "rev-vdW-DF2 against r²SCAN+rVV10": {"on_each_member's_sign": {"agree": 4, "disagree": 0}, "on_each_pair's_order": {"agree": 2, "disagree": 3, "too_close_to_tell": 1}, "mean_difference": -0.335, "mean_absolute_difference_as_percent_of_the_mean_size": 32.1, "mean_absolute_difference_in_changes_between_members_as_percent_of_their_mean_size": 177.4}, "ωB97M-V against r²SCAN+rVV10": {"on_each_member's_sign": {"agree": 3, "disagree": 0}, "on_each_pair's_order": {"agree": 3, "disagree": 0}, "mean_difference": 0.01, "mean_absolute_difference_as_percent_of_the_mean_size": 4.7, "mean_absolute_difference_in_changes_between_members_as_percent_of_their_mean_size": 39.5}, "RPBE against r²SCAN+rVV10": {"on_each_member's_sign": {"agree": 3, "disagree": 0, "too_close_to_tell": 1}, "on_each_pair's_order": {"agree": 1, "disagree": 4, "too_close_to_tell": 1}, "mean_difference": -0.895, "mean_absolute_difference_as_percent_of_the_mean_size": 85.9, "mean_absolute_difference_in_changes_between_members_as_percent_of_their_mean_size": 163.5}}}]}